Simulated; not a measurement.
{"formula": "RbBaPuCl6", "space_group": "P-31c", "property": "band gap", "method": {"name": "HSE06, without phonons or spin–orbit coupling", "program": "dft", "known_error": "We have no test on such magnets, and in our tests on four magnetic dioxides of actinides HSE06 missed the measured gap by 0.3 eV on average."}, "notes": ["Spin–orbit coupling, which is left out, splits a partly filled f shell, and may change this gap markedly.", "The remaining notes are on the crystal's structure and ground state.", "A partly filled 5f shell has several states in r²SCAN, and a calculation can end in one that is up to 0.1 eV per atom above the lowest, with another gap and another ranking of the magnetic orders.", "r²SCAN puts the filled 5f levels of plutonium too high and the empty ones too low, so the real gap may be much wider than r²SCAN's, as it was by 1.5 to 2 eV in our tests of three dioxides.", "r²SCAN+rVV10 can choose the wrong magnetic order, or give one to a crystal that really has none."], "caution": "The crystal's structure or ground state is in some doubt; see the notes after the results.", "structure": {"cell": {"a": 7.776, "c": 12.239}, "sites": [["Rb", "2b", 0, 0, 0], ["Ba", "2c", "1/3", "2/3", 0.25], ["Pu", "2d", "2/3", "1/3", 0.25], ["Cl", "12i", 0.0326, 0.3804, 0.6284]], "relaxed_in": "r²SCAN+rVV10", "starting_structure": "a calculated one from the Alexandria database"}, "values": {"band_gap_eV": 3.7, "gap_type": "direct", "valence_top_at": "Γ", "conduction_bottom_at": "Γ", "least_direct_gap_eV": 3.7, "band_gap_with_spin_orbit_eV": null}, "ground_state": {"method": "r²SCAN+rVV10", "program": "dft", "energy_above_hull_meV_per_atom": 101, "band_gap_eV": 1.13, "band_gap_with_spin_orbit_eV": 0.99, "magnetic_order": "ferromagnetic", "kind_of_order_is_decided_in_this_method": false}, "notes_on_the_results": {"notes": ["Both edges belong to the majority spin.", "The conduction bands are as low at M, to within 0.01 eV.", "HSE06 with spin–orbit coupling isn't set up here for magnets. The change that the coupling makes in r²SCAN+rVV10 would leave a gap of 3.55 eV, but what it does to this partly filled shell there needn't hold in HSE06.", "The remaining notes are on the crystal's structure and ground state.", "The ground state's moments on plutonium are the spins alone, without the orbital moments that spin–orbit coupling brings. The real moments on plutonium, and their order, may be quite different, or they may vanish.", "The magnetic order is undecided, since the lowest states are too close to rank with confidence. The spins lie 7.6 Å or more apart and hardly couple, so they would be paramagnetic at all but the lowest temperatures.", "A distortion to a lower symmetry strains the crystal by up to 0.4% and shifts atoms by up to 0.02 Å, which is averaged out in the structure that is given."]}, "run_times": {"this_property": ["HSE06 single point with band energies, 2 runs (18 atoms, 18 k-points, bands at 4 k-points, spin-polarised): 6.5 to 9.3 min each on 32 vCPUs (Intel Xeon).", "PBEsol+U single point, 2 runs (18 atoms, 4 k-points, spin-polarised): 17 to 28 s each on 4 vCPUs (Intel Xeon).", "PBEsol+U search for the lowest filling of the orbitals (18 atoms, 4 k-points, spin-polarised, light settings): 1.7 min on 4 vCPUs (Intel Xeon).", "Together these used 8.6 vCPU-hours."]}}